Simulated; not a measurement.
{"material": "amorphous SiO₂/largely crystalline HfO₂ with an oxide layer of 75% Pa and 25% Nb", "family": "dipole layers between amorphous silica and largely crystalline hafnia", "design": {"dopant": "Nb", "codopant": "Pa", "share": 75}, "added_cations_1e14_per_cm2": {"Nb": 1.81, "Pa": 5.44}, "method": "Learned potentials made this structure. NEP89 quenched the two films, and PET-MAD relaxed them, and then, with every mass set to 25 u, melted the middle of the stack at 5000 K, held it at 3200 K for 4.5 ps, cooled it to 1400 K in 9 ps and then to 100 K, and relaxed it. r²SCAN at 500 eV (PAW, Γ point, dipole correction) then relaxed it for up to 12 steps, towards 0.12 eV/Å. Atoms tagged 0 stayed where the potentials put them, and those tagged 2 moved as one body. The undoped stacks' and crystalline oxides' values were calculated beforehand in the DFT code, with the same PAW files. A threshold shift is the vacuum step of a blank, which is the same stack with a layer of HfO₂, less this stack's.", "check_against_measurements": "This method missed its check: for six elements, differences between mean shifts were 0.32 V off, where 0.25 was allowed and predicting no change gives 0.44. That supports a large change's direction, and not its size. The other quantities are unchecked. No measured shift was compared for Nb. No measured shift was compared for Pa.", "limits": "There is no silicon channel, gate metal or fixed charge, and the layer was put at the interface by hand. The potentials have no explicit long-range electrostatics. PET-MAD's energies favour large dipoles more than r²SCAN's do, so it probably exaggerates differences between layers. The slab's free faces can set its gap. The melt's height is fixed by an assumed volume for each oxide, which the added thickness mostly repeats.", "note": "This is one small glass. Its step scatters from glass to glass by 0.6 to 1.2 V, depending on the layer, so only the mean of many is a prediction. A state's shares are as the DFT code divides it among the atoms, and another division would give other shares.", "zero_of_the_shifts": "The blank only adds HfO₂ to HfO₂, which should shift nothing, yet its vacuum step lies 0.26 ± 0.05 V from that of the stack with no layer, for an unknown cause. So the zero of these shifts is unsure by about that much, and those from the blank were mostly more negative than the measured ones. This layer's mean shift is negative from the blank and positive from the stack with no layer, so the calculation doesn't show which way it moves a threshold.", "threshold_shift_of_all_cells_V": {"mean": -0.155, "standard_error": 0.06, "cells": 128, "mean_from_the_stack_with_no_layer": 0.11}, "r2SCAN": {"vacuum_step_hafnia_less_silica_eV": -1.433, "slab_gap_eV": 3.194, "highest_filled_state_shares": {"Si": 0.01, "O": 0.92, "Hf": 0.01, "Pa": 0.06, "Nb": 0.0}, "lowest_empty_state_shares": {"Si": 0.0, "O": 0.11, "Hf": 0.01, "Pa": 0.88, "Nb": 0.0}, "threshold_shift_V": 0.193, "largest_force_left_eV_per_angstrom": 0.104, "dopants": {"Nb": {"effective_coordination_number": 4.72, "oxygen_bond_angstrom": 1.931, "share_of_its_oxygens_on_Si": 0.4, "share_of_its_oxygens_on_Hf": 0.4}, "Pa": {"effective_coordination_number": 5.72, "oxygen_bond_angstrom": 2.2, "share_of_its_oxygens_on_Si": 0.24, "share_of_its_oxygens_on_Hf": 0.59}}, "Si_O_Si_bridges": 41, "oxygens_on_one_Si": 14, "O_O_bonds": 0}, "structure_from_the_learned_potentials": {"cell_angstrom": [10.5, 10.5, 30.0], "elements": "Si Si O O O O Si Si O Si Si Si O O Si O O O O O Si Si Si O Si Si O O Si Si O Si O O O O O Si Si O O O O O O O O O O O Si O Si O O O Si O O O Si O O O O O O O O Si Si O O O O O Hf Hf Hf O O O Hf O O O O O Hf O Hf O Hf O O O O Hf O O Hf O Hf Hf Hf O O Hf Hf O Hf O O O O O Hf O O O O O Hf Hf Hf O Hf O Hf O O O O O O Hf O O O O O Hf O Hf O O O O O O O O O Pa O Pa O O O O O Nb O O Pa Pa O Pa Pa O Nb O", "tags": "1110111010001000001010101001111100010000111001100100101001011110011001011121111112121222212121211222122211121122221211122121211222111122222211211111111111111111111111111111", "positions_angstrom": [[2.174, 2.746, 16.076], [8.493, 0.686, 9.288], [1.571, 6.298, 10.117], [2.651, 1.291, 7.333], [2.8, 4.249, 15.813], [1.32, 9.984, 13.946], [2.283, 5.52, 16.702], [8.625, 1.405, 6.224], [10.442, 8.207, 11.496], [2.862, 2.906, 7.264], [1.826, 6.92, 8.616], [10.411, 3.842, 6.174], [3.645, 1.238, 13.275], [6.499, 3.457, 7.497], [7.624, 4.631, 7.541], [4.256, 3.054, 6.342], [7.015, 5.874, 6.717], [8.949, 10.359, 5.801], [8.468, 9.598, 12.422], [7.37, 8.236, 5.675], [10.348, 2.402, 14.082], [3.783, 0.12, 7.37], [2.279, 2.446, 9.851], [3.461, 9.398, 6.339], [9.064, 8.961, 11.036], [7.291, 8.768, 8.882], [8.755, 1.414, 7.867], [0.698, 5.728, 16.384], [9.958, 2.758, 11.088], [8.264, 5.196, 10.616], [6.881, 5.569, 11.371], [3.77, 0.681, 11.749], [2.096, 7.242, 5.47], [6.136, 8.044, 7.991], [7.091, 1.838, 5.737], [7.49, 3.046, 15.395], [9.135, 4.276, 7.086], [0.604, 6.722, 5.958], [6.324, 7.329, 6.528], [3.176, 3.6, 8.722], [3.145, 6.884, 16.609], [8.884, 5.325, 18.07], [8.826, 1.885, 10.313], [7.843, 4.937, 9.105], [9.776, 2.42, 5.592], [7.765, 8.189, 10.331], [1.599, 8.588, 9.099], [1.421, 3.504, 6.757], [3.222, 7.095, 7.793], [9.035, 4.023, 11.433], [3.409, 7.758, 6.315], [8.639, 8.682, 7.922], [0.345, 6.618, 11.218], [4.869, 7.239, 5.806], [2.713, 10.008, 11.261], [10.0, 7.893, 5.692], [8.78, 8.806, 6.274], [1.645, 0.934, 9.492], [7.026, 10.352, 9.129], [9.501, 6.218, 10.432], [6.726, 5.941, 12.956], [5.186, 10.378, 11.632], [0.867, 3.165, 10.3], [5.224, 0.85, 7.146], [3.758, 9.966, 8.832], [3.487, 2.058, 10.871], [4.111, 7.193, 19.327], [0.204, 5.249, 5.337], [0.657, 6.54, 7.575], [2.334, 9.924, 9.672], [5.748, 2.313, 6.625], [9.503, 10.071, 9.942], [0.375, 4.186, 19.489], [1.549, 7.971, 18.813], [7.747, 2.484, 24.658], [7.803, 9.163, 15.018], [2.971, 0.087, 14.862], [2.413, 4.155, 20.111], [2.641, 7.88, 20.557], [8.367, 6.079, 13.252], [3.538, 9.596, 19.475], [2.497, 5.989, 24.651], [5.689, 5.989, 19.258], [10.189, 2.487, 24.6], [7.127, 9.513, 21.064], [7.749, 5.983, 24.653], [2.49, 9.488, 24.655], [10.142, 7.74, 22.644], [8.894, 7.736, 24.23], [1.846, 6.008, 20.915], [6.307, 9.484, 23.13], [6.528, 2.491, 21.038], [8.894, 0.733, 24.232], [9.671, 7.813, 17.369], [7.42, 4.23, 22.841], [9.988, 10.334, 16.546], [1.293, 2.68, 17.402], [3.641, 0.735, 24.231], [4.893, 0.734, 22.646], [7.422, 0.732, 22.844], [8.204, 4.283, 20.822], [4.893, 7.733, 22.644], [3.641, 7.737, 24.228], [3.643, 4.236, 24.232], [2.54, 0.652, 20.401], [1.555, 9.467, 21.124], [3.583, 2.165, 19.558], [1.057, 5.989, 23.124], [10.462, 9.516, 18.356], [9.236, 5.96, 20.663], [6.307, 5.983, 23.129], [7.421, 7.735, 22.842], [4.893, 4.234, 22.647], [10.144, 0.735, 22.645], [5.287, 8.559, 17.04], [10.19, 5.988, 24.598], [7.495, 4.301, 16.992], [4.425, 4.504, 19.841], [9.066, 2.528, 20.525], [2.171, 7.739, 22.836], [2.172, 0.738, 22.839], [9.225, 0.511, 19.084], [6.306, 2.481, 23.131], [10.461, 2.266, 18.903], [1.054, 9.488, 23.125], [5.958, 4.734, 13.745], [7.758, 0.857, 20.486], [10.185, 9.488, 24.6], [1.058, 2.487, 23.127], [2.496, 2.488, 24.656], [10.312, 7.63, 14.702], [6.104, 0.751, 15.625], [5.75, 3.121, 17.208], [10.01, 3.929, 14.446], [4.932, 9.484, 24.598], [8.894, 4.232, 24.228], [4.938, 2.484, 24.604], [4.94, 5.988, 24.604], [7.742, 9.484, 24.663], [2.172, 4.237, 22.841], [9.683, 8.469, 19.876], [5.444, 2.749, 19.16], [10.144, 4.233, 22.642], [8.138, 7.722, 20.771], [1.456, 2.43, 20.921], [3.49, 1.792, 15.903], [6.996, 4.225, 19.173], [7.652, 9.557, 17.637], [6.604, 1.101, 18.886], [7.176, 7.43, 19.054], [1.208, 0.564, 18.962], [9.262, 1.282, 14.55], [2.329, 5.145, 18.298], [5.586, 2.67, 14.583], [6.677, 5.987, 21.084], [0.041, 6.204, 18.638], [0.509, 5.93, 12.678], [8.286, 5.877, 15.724], [2.6, 9.676, 16.677], [1.285, 2.123, 14.822], [10.488, 2.123, 12.485], [9.841, 5.832, 14.329], [6.141, 5.862, 17.265], [6.437, 1.509, 13.235], [9.876, 9.64, 14.392], [7.5, 7.662, 16.834], [8.875, 2.673, 17.593], [6.235, 9.652, 13.338], [7.832, 0.946, 16.765], [6.176, 7.457, 13.188], [3.62, 8.463, 17.657], [4.443, 9.387, 14.328]]}, "structure_after_r2SCAN": {"cell_angstrom": [10.5, 10.5, 30.0], "elements": "Si Si O O O O Si Si O Si Si Si O O Si O O O O O Si Si Si O Si Si O O Si Si O Si O O O O O Si Si O O O O O O O O O O O Si O Si O O O Si O O O Si O O O O O O O O Si Si O O O O O Hf Hf Hf O O O Hf O O O O O Hf O Hf O Hf O O O O Hf O O Hf O Hf Hf Hf O O Hf Hf O Hf O O O O O Hf O O O O O Hf Hf Hf O Hf O Hf O O O O O O Hf O O O O O Hf O Hf O O O O O O O O O Pa O Pa O O O O O Nb O O Pa Pa O Pa Pa O Nb O", "tags": "1110111010001000001010101001111100010000111001100100101001011110011001011121111112121222212121211222122211121122221211122121211222111122222211211111111111111111111111111111", "positions_angstrom": [[2.381, 2.696, 15.978], [8.507, 0.674, 9.281], [1.626, 6.288, 10.107], [2.651, 1.291, 7.333], [3.011, 4.192, 15.689], [1.499, 9.937, 13.855], [2.497, 5.472, 16.572], [8.625, 1.405, 6.224], [10.45, 8.182, 11.52], [2.862, 2.906, 7.264], [1.826, 6.92, 8.616], [10.411, 3.842, 6.174], [3.81, 1.207, 13.232], [6.499, 3.457, 7.497], [7.624, 4.631, 7.541], [4.256, 3.054, 6.342], [7.015, 5.874, 6.717], [8.949, 10.359, 5.801], [8.511, 9.628, 12.368], [7.37, 8.236, 5.675], [10.555, 2.344, 14.005], [3.783, 0.12, 7.37], [2.313, 2.432, 9.834], [3.461, 9.398, 6.339], [9.085, 8.939, 10.997], [7.291, 8.768, 8.882], [8.755, 1.414, 7.867], [0.923, 5.7, 16.235], [10.018, 2.751, 11.043], [8.32, 5.19, 10.6], [6.98, 5.609, 11.408], [3.87, 0.651, 11.7], [2.096, 7.242, 5.47], [6.136, 8.044, 7.991], [7.091, 1.838, 5.737], [7.715, 2.903, 15.296], [9.135, 4.276, 7.086], [0.604, 6.722, 5.958], [6.324, 7.329, 6.528], [3.176, 3.6, 8.722], [3.406, 6.806, 16.478], [9.161, 5.166, 17.995], [8.874, 1.856, 10.315], [7.843, 4.937, 9.105], [9.776, 2.42, 5.592], [7.784, 8.17, 10.319], [1.591, 8.587, 9.106], [1.421, 3.504, 6.757], [3.222, 7.095, 7.793], [9.086, 4.005, 11.409], [3.409, 7.758, 6.315], [8.639, 8.682, 7.922], [0.404, 6.595, 11.195], [4.869, 7.239, 5.806], [2.779, 9.993, 11.252], [10.0, 7.893, 5.692], [8.78, 8.806, 6.274], [1.651, 0.922, 9.508], [7.026, 10.352, 9.129], [9.566, 6.2, 10.397], [6.936, 5.991, 12.997], [5.29, 10.346, 11.602], [0.905, 3.182, 10.24], [5.224, 0.85, 7.146], [3.758, 9.966, 8.832], [3.539, 2.024, 10.829], [4.338, 7.134, 19.188], [0.204, 5.249, 5.337], [0.657, 6.54, 7.575], [2.344, 9.915, 9.676], [5.748, 2.313, 6.625], [9.529, 10.044, 9.903], [0.607, 4.086, 19.386], [1.788, 7.909, 18.643], [7.863, 2.402, 24.458], [8.028, 9.209, 14.951], [3.119, 0.055, 14.796], [2.617, 4.059, 19.971], [2.853, 7.813, 20.407], [8.584, 6.092, 13.224], [3.769, 9.523, 19.353], [2.613, 5.906, 24.452], [5.896, 5.919, 19.066], [10.304, 2.404, 24.401], [7.326, 9.44, 20.862], [7.865, 5.9, 24.453], [2.606, 9.405, 24.456], [10.258, 7.657, 22.444], [9.009, 7.653, 24.031], [2.021, 5.944, 20.726], [6.422, 9.401, 22.931], [6.638, 2.384, 20.822], [9.01, 0.65, 24.033], [9.85, 7.677, 17.293], [7.535, 4.148, 22.642], [10.19, 10.202, 16.383], [1.472, 2.644, 17.28], [3.756, 0.653, 24.031], [5.008, 0.652, 22.446], [7.538, 0.649, 22.645], [8.37, 4.218, 20.643], [5.009, 7.651, 22.444], [3.756, 7.654, 24.028], [3.759, 4.154, 24.033], [2.737, 0.569, 20.244], [1.737, 9.389, 20.94], [3.774, 2.098, 19.409], [1.173, 5.906, 22.925], [10.674, 9.419, 18.206], [9.427, 5.873, 20.525], [6.423, 5.9, 22.93], [7.536, 7.653, 22.643], [5.008, 4.152, 22.448], [10.26, 0.653, 22.445], [5.533, 8.499, 16.93], [10.305, 5.905, 24.398], [7.774, 4.214, 16.853], [4.619, 4.433, 19.602], [9.208, 2.454, 20.361], [2.286, 7.657, 22.637], [2.288, 0.656, 22.64], [9.438, 0.412, 18.939], [6.422, 2.399, 22.931], [10.662, 2.184, 18.786], [1.17, 9.406, 22.926], [6.204, 4.788, 13.829], [7.912, 0.79, 20.259], [10.3, 9.406, 24.4], [1.173, 2.405, 22.928], [2.611, 2.405, 24.457], [10.509, 7.597, 14.656], [6.315, 0.672, 15.415], [5.894, 3.146, 16.961], [10.229, 3.861, 14.396], [5.047, 9.401, 24.399], [9.01, 4.15, 24.028], [5.053, 2.401, 24.405], [5.055, 5.905, 24.404], [7.858, 9.402, 24.464], [2.287, 4.155, 22.642], [9.927, 8.33, 19.725], [5.611, 2.685, 18.922], [10.259, 4.151, 22.443], [8.345, 7.653, 20.612], [1.635, 2.324, 20.757], [3.686, 1.73, 15.876], [7.171, 4.139, 18.98], [7.908, 9.483, 17.521], [6.848, 1.087, 18.6], [7.41, 7.347, 18.888], [1.416, 0.487, 18.8], [9.506, 1.199, 14.489], [2.488, 5.106, 18.168], [5.763, 2.696, 14.545], [6.848, 5.905, 20.897], [0.27, 6.116, 18.566], [0.658, 5.89, 12.626], [8.57, 5.756, 15.654], [2.794, 9.604, 16.595], [1.519, 2.064, 14.708], [10.624, 2.097, 12.405], [10.072, 5.775, 14.32], [6.428, 5.832, 17.101], [6.518, 1.607, 13.109], [10.065, 9.543, 14.193], [7.715, 7.622, 16.705], [9.08, 2.568, 17.461], [6.346, 9.729, 13.343], [8.098, 0.829, 16.572], [6.42, 7.513, 13.271], [3.843, 8.393, 17.531], [4.557, 9.335, 14.257]]}, "run_times": ["melt and quench of 2 cells with the learned potential PET-MAD, 64 runs (172 atoms): 2,257 to 5,533 s each on 4 vCPUs (AMD EPYC, Intel Xeon).", "r²SCAN relaxation, 128 runs (172 atoms): 308 to 2,374 s each on 16 vCPUs (AMD EPYC, Intel Xeon).", "HSE06 single point, 4 runs (172 atoms): 555 to 691 s each on 16 vCPUs (AMD EPYC)."]}